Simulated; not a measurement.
{"formula": "CsSnBr3", "space_group": "Pm-3m", "property": "Seebeck coefficient against doping and temperature", "of": {"carriers": "electrons"}, "method": {"name": "Boltzmann equation at a constant relaxation time, on r²SCAN's bands with spin–orbit coupling and without rVV10", "program": "The DFT code and BoltzTraP2 26.3.1", "known_error": "In our tests on six undoped semimetals at 300 K, it had the wrong sign in four, and missed the measured coefficients by 9 to 177 μV/K. In later tests with the DFT code on ScAs and WSi₂, whose bands overlap by over 1 eV, it had the right signs, and missed their small coefficients by up to 7 μV/K. In our tests on 18 doped crystals with gaps under 1 eV in r²SCAN, it missed 76 measured coefficients by 24 μV/K in the median, and nine in ten by under 100."}, "notes": ["The undoped values hang on the gap, and the coefficient above all on the assumption that electrons and holes have the same relaxation time. At 300 K they hold only for a perfect crystal, since a real one's defects can outnumber so few carriers.", "Each mass is that of one parabolic band with as many electrons and the same conductivity or Seebeck coefficient. Those are of the electrons alone, and count the undoped crystal's own among them.", "While one sign of carrier conducts, the coefficient depends on how the relaxation time changes with energy, and not on its length. The second set of values has scattering in proportion to the density of states, which in doped crystals missed measurements by more, nearly always falling short, and sometimes had the wrong sign.", "Doping only moves the Fermi level in the static crystal's bands, which is crude at 10²¹ per cm³. Phonon drag and polarons are left out, and whether the crystal can be so doped or so heated isn't calculated.", "The remaining notes are on the crystal's structure and ground state.", "A real form can lie above another if it is made at high pressure or temperature. DFT can also misrank two forms, as r²SCAN puts rutile above anatase, and hcp Co above bcc.", "The ground state's two gaps alone don't show whether spin–orbit coupling has inverted the bands.", "With spin–orbit coupling a gap in r²SCAN+rVV10 is usually too narrow, unless the bands are inverted, so it needn't be nearer the real one than the gap without."], "caution": "Some of these results are doubtful; see the notes after them.", "structure": {"cell": {"a": 5.773}, "sites": [["Cs", "1a", 0, 0, 0], ["Sn", "1b", 0.5, 0.5, 0.5], ["Br", "3c", 0, 0.5, 0.5]], "relaxed_in": "r²SCAN+rVV10", "starting_structure": "a calculated one from the Materials Project"}, "values": {"net_doping_per_cm3": [1e+18, 1e+19, 1e+20, 1e+21], "seebeck_coefficient_microvolt_per_K": {"300 K": [-176, -105, -55, null], "600 K": [-143, -201, -110, null], "900 K": [19, -237, -165, null]}, "seebeck_coefficient_with_scattering_by_density_of_states_microvolt_per_K": {"300 K": [-55, 9, -17, null], "600 K": [78, -16, -27, null], "900 K": [111, 48, -29, null]}, "conductivity_over_relaxation_time_1e18_per_ohm_m_s": {"300 K": [0.23, 1.2, 8.3, null], "600 K": [0.22, 1.1, 8.0, null], "900 K": [0.6, 1.1, 7.8, null]}, "undoped_seebeck_coefficient_microvolt_per_K": {"300 K": 118, "600 K": 103, "900 K": 81}, "undoped_seebeck_coefficient_with_scattering_by_density_of_states_microvolt_per_K": {"300 K": 179, "600 K": 131, "900 K": 106}, "undoped_conductivity_over_relaxation_time_1e18_per_ohm_m_s": {"300 K": 0.024, "600 K": 0.22, "900 K": 0.66}, "undoped_carriers_of_each_sign_per_cm3": {"300 K": 2.4e+16, "600 K": 3.8e+17, "900 K": 1.5e+18}, "fermi_level_above_the_conduction_band_bottom_eV": {"300 K": [0.04, 0.14, 0.31, null], "600 K": [-0.04, 0.09, 0.29, null], "900 K": [-0.1, 0.03, 0.26, null]}, "conductivity_mass_in_electron_masses": {"300 K": [0.12, 0.23, 0.34, null], "600 K": [0.2, 0.26, 0.35, null], "900 K": [0.28, 0.3, 0.36, null]}, "seebeck_mass_in_electron_masses": {"300 K": [0.078, 0.18, 0.4, null], "600 K": [0.16, 0.23, 0.44, null], "900 K": [0.28, 0.32, 0.51, null]}, "highest_power_factor_over_relaxation_time_1e10_W_per_m_K2_s": {"300 K": 4.3, "600 K": 19, "900 K": 42}, "doping_at_that_power_factor_per_cm3": {"300 K": 4e+20, "600 K": 4e+20, "900 K": 5e+20}, "seebeck_coefficient_at_that_power_factor_microvolt_per_K": {"300 K": -41, "600 K": -82, "900 K": -115}, "with_a_coefficient_of_at_least_100_microvolt_per_K": {"highest_power_factor_over_relaxation_time_1e10_W_per_m_K2_s": {"300 K": 1.5, "600 K": 11}, "doping_at_that_power_factor_per_cm3": {"300 K": 1e+19, "600 K": 1e+20}, "seebeck_coefficient_at_that_power_factor_microvolt_per_K": {"300 K": -100, "600 K": -101}}, "gap_of_these_bands_eV": 0.12}, "ground_state": {"method": "r²SCAN+rVV10", "program": "dft", "energy_above_hull_meV_per_atom": 6, "magnetic_order": "none"}, "notes_on_the_results": {"notes": ["The undoped crystal's own electrons and holes change the coefficient by 10 μV/K or more up to 10¹⁸ per cm³ at 600 K and up to 10¹⁹ at 900 K, and the second set's often at heavier doping and lower temperature too. Those values, of which some even have their sign reversed, hang on the gap, and on giving electrons and holes the same relaxation time. r²SCAN usually makes a gap too narrow. HSE06 gives these bands a gap of 0.34 eV.", "The bands have a gap of 0.12 eV, against a gap of 0.47 eV without spin–orbit coupling. A narrow gap or an overlap can change much with the method, and these results with it.", "Within 0.3 eV of their bottom, the conduction bands have minima at R (one valley). Valleys with a barrier of under 15 meV between them count as one. Where two bands cross, the interpolation can make the crossing look like a valley.", "The sums count the calculated bands' states within 1.2 eV of the band edges, with BoltzTraP2's limit on the Fermi function's argument (fd._FD_XMAX) set to 60. For the second set, our script finds the mean squared velocity at each energy in bins of 0.005 meV, on up to eight randomly shifted k-meshes.", "BoltzTraP2 interpolated the bands from 48 k-points that symmetry leaves distinct, and misses further points near the edges by about 1 meV. As a check, the sums were repeated with those further points in the interpolation, and on a coarser mesh of the interpolated bands, each time with other random shifts. That changes the given tables of Seebeck coefficients and conductivities by 3% or less, with a coefficient's size taken as at least 86 μV/K and at most 500.", "A null Seebeck coefficient at one doping is where the Fermi level would lie over 0.5 eV beyond the gap, which wasn't calculated.", "The highest power factor is sought among the dopings of 10¹⁷ to 10²¹ per cm³ that give the coefficient the carriers' own sign, and leave the Fermi level within 0.5 eV of the gap. At 300, 600 and 900 K it is still rising at one of those limits. At 300 and 600 K its coefficient is under 100 μV/K in size, so the carriers' own conduction of heat would leave a poor thermoelectric.", "The remaining notes are on the crystal's structure and ground state.", "Another structure of this formula, one from the Materials Project in space group Pnma, lies 6 meV per atom below the crystal.", "In r²SCAN+rVV10, a gap as narrow as this crystal's is often half the real one, or less."]}, "run_times": {"this_property": ["r²SCAN single point, 2 runs (5 atoms): 4 s (256 k-points) and 6 s (54 k-points) on 4 vCPUs (Intel Xeon).", "r²SCAN single point with band energies, 2 runs (5 atoms, 128 k-points): 5 s (bands at 48 k-points) and 11 s (bands at 2 k-points) on 4 vCPUs (Intel Xeon).", "r²SCAN+SOC single point with band energies, 3 runs (5 atoms, 5×5×5 k-mesh): from 15 s (bands at 2 k-points) to 19 s (bands at 19 k-points) on 4 vCPUs (Intel Xeon), summing to 50 s.", "r²SCAN+SOC single point with band energies (5 atoms, 5×5×5 k-mesh, bands at 40 k-points): 6 s on 16 vCPUs (AMD EPYC).", "BoltzTraP2, band interpolation and Boltzmann transport, 3 runs (5 atoms, 4 bands): from 9 s to 17 s (both of those: 48 irreducible k-points) on 4 vCPUs (AMD EPYC), summing to 36 s.", "BoltzTraP2, band interpolation and search for valleys (5 atoms, 4 bands, 48 irreducible k-points): 4 s on 4 vCPUs (AMD EPYC).", "Together these used 9.3 vCPU-minutes."]}}